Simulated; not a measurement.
{"formula": "La5SnGe2", "space_group": "I4/mcm", "property": "a calculation that gave no result", "of": {"calculation": "magnetocrystalline anisotropy", "settings": {"functional": "r2SCAN", "self-consistent": false}}, "method": {"name": "magnetocrystalline anisotropy, for the crystal as relaxed in r²SCAN", "program": "dft"}, "notes": ["The remaining notes are on the crystal's structure and ground state.", "r²SCAN can give a metal moments that are too large, or that the real one lacks, and can choose the wrong order."], "structure": {"cell": {"a": 8.372, "c": 14.426}, "sites": [["La", "4c", 0, 0, 0], ["La", "16l", 0.1576, 0.6576, 0.1406], ["Sn", "4a", 0, 0, 0.25], ["Ge", "8h", 0.3523, 0.8523, 0]], "relaxed_in": "r²SCAN", "starting_structure": "a calculated one from the Alexandria database"}, "ground_state": {"method": "r²SCAN", "program": "dft", "energy_above_hull_meV_per_atom": 14, "magnetic_order": "ferromagnetic", "kind_of_order_is_decided_in_this_method": false}, "notes_on_the_results": {"notes": ["The anisotropy is not settled, since the spins' response to spin–orbit coupling could not be solved."]}, "run_times": {"this_calculation": ["r²SCAN single point with force-theorem magnetic anisotropy, stopped by an error (16 atoms, 75 k-points, spin-polarised): 74 s on 16 vCPUs (AMD EPYC)."]}}